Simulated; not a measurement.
{"title": "The residual resistivity of Ir (fcc) with Pt on sites of Ir, 5.8 for each 100 of all its sites", "composition, at.%": {"Ir": 94.2, "Pt": 5.8}, "the perfect crystal": "Ir (fcc), Fm-3m (225)", "series": ["The residual resistivity of Ir (fcc) with Pt on sites of Ir", "The residual resistivity of Ir (fcc) with defects, about 6 for each 100 of all the crystal's sites", "The residual resistivity of metals with Pt on sites of the host, about 6 for each 100 of all the crystal's sites"], "method": "The Kubo–Greenwood formula, summed by our own script on the levels and velocities of plane-wave PAW DFT in VASP 6.6.1, in r²SCAN, PBEsol and LDA, all on structures that PBEsol relaxed at 400 eV on 2×2×2 k-points. Each method has one self-consistent run on each cell, on 8 other inequivalent k-points, at 400 eV, with a Gaussian smearing of 0.1 eV and the PBE PAW datasets Ir and Pt. The runs have no spin, and no moments were tried. A periodic cell conducts perfectly by itself, so each one's conductivity, as a mean over directions, was summed with an added scattering rate η of 0.1 to 0.5 eV (a Lorentzian's half width), and fitted to 1/(ρ + aη) + cη. The result is the cells' mean ρ, and the extrapolation is our own. The atoms are at rest, so it leaves out phonons, as well as grain boundaries, surfaces, spin–orbit coupling and localisation beyond the cell.", "structures found by": "Three supercells of different shapes each had 208 Ir sites. In each, 12 random Ir atoms were replaced by Pt. Each cell was shaken and relaxed on the learned potential PET-MAD, and PBEsol then relaxed its atoms and its cell. The disorder is frozen in, and wasn't annealed. We didn't calculate whether the crystal would hold so much, or would hold it in this form, so a real film may instead have other defects, clusters or a second phase.", "our tests": "We compared about 680 of our results with about 3 defects for each 100 sites, in PBEsol, with the dilute limit by another method and program, which they needn't match exactly. In hosts with ample carriers, about 530 defects with no spin gave a median of 0.99 times that limit, with four fifths between 0.78 and 1.22 times, and all between 0.3 and 2.5. Another 70 weak scatterers, whose limit is under 5 µΩ·cm, gave 0.8 to 2.3 times, and 34 that were run with spin 0.2 to 1.9. In semimetals and other hosts with few carriers, 46 gave 0.1 to 3.3 times. That leaves out the cases that we call unresolved and ten whose guests lay in another place, and no larger amount was compared. The functionals share these errors, so their spread is no bound on them.", "lab check": "This method narrowly passed its lab check on crystals. r²SCAN (or PBEsol, for three with moments) was off by a factor of 1.32 on average, where our limit for passing is 1.35, against the measured residual resistivities of 21 crystals with 2 to 26% of vacancies or solutes. It gave 0.6 to 1.3 times the measured value, but 3.5 times for one nitride whose perfect crystal is unstable. It put in the right order all ten pairs that differ only in amount, and whose measured values differ by over 20%. None had interstitials or exchanged atoms, and none was of NiAl, TiN, Ru, Mo, Rh or Ir.", "doubts": ["Spin–orbit coupling, which these values lack, raised the resistivity of a lone defect of their sort by 19% in our other runs."], "results": {"r²SCAN": {"the residual resistivity, in µΩ·cm": 3.5, "the same from each cell alone, µΩ·cm": [3.4, 3.8, 3.4], "the same from η of 0.2 to 0.6 eV, µΩ·cm": 3.9, "the same for the perfect crystal, which should give zero, µΩ·cm": 0.1, "states at the Fermi level, per eV and atom": 0.87, "the perfect crystal's states there": 0.81}, "PBEsol": {"the residual resistivity, in µΩ·cm": 3.5, "the same from each cell alone, µΩ·cm": [3.4, 3.8, 3.3], "the same from η of 0.2 to 0.6 eV, µΩ·cm": 4.0, "the same for the perfect crystal, which should give zero, µΩ·cm": 0.1, "states at the Fermi level, per eV and atom": 0.9, "the perfect crystal's states there": 0.84}, "LDA": {"the residual resistivity, in µΩ·cm": 3.4, "the same from each cell alone, µΩ·cm": [3.3, 3.7, 3.3], "the same from η of 0.2 to 0.6 eV, µΩ·cm": 3.8, "the same for the perfect crystal, which should give zero, µΩ·cm": 0.1, "states at the Fermi level, per eV and atom": 0.9, "the perfect crystal's states there": 0.84}}, "the methods' range, as % of their mean": 3, "the resistivity over the number of defects for each 100 of all the sites, µΩ·cm": {"r²SCAN": 0.61, "PBEsol": 0.61, "LDA": 0.59}, "each element's rough share of the states at the Fermi level within the atoms' spheres, in r²SCAN, %": {"Ir": 95, "Pt": 5}, "the relaxed cells, in PBEsol": {"density, g/cm³": 22.6, "the perfect crystal's density, g/cm³": 22.6, "swelling over the perfect crystal with as many sites, % by volume (unsure by 0.5 points or more)": 0.4, "the largest principal strain of any cell against the perfect crystal, at equal volumes, % (unsure by up to 2 points)": 0.1, "rms move of the atoms from their sites, Å": 0.02, "shortest and typical distance from an atom of the first element to the nearest of the second, Å": {"Pt–Pt": [2.73, 3.47], "Pt–Ir": [2.7, 2.72], "Ir–Ir": [2.66, 2.69]}}, "the first cell": {"vectors, Å": [[3.845, -9.595, 9.592], [3.839, -7.687, -11.519], [13.432, 5.753, 0.006]], "atoms, Å": [["Ir", 17.27, -3.85, -9.59], ["Ir", 17.27, -5.78, -7.68], ["Ir", 17.27, -7.7, -5.76], ["Ir", 15.36, -11.52, -3.83], ["Ir", 17.28, -9.59, -3.86], ["Ir", 19.19, -7.68, -3.83], ["Ir", 15.35, -13.46, -1.92], ["Ir", 19.21, -9.6, -1.92], ["Ir", 11.52, -5.77, -9.6], ["Ir", 13.44, -3.86, -9.58], ["Ir", 15.36, -1.93, -9.59], ["Ir", 9.58, -9.61, -7.69], ["Ir", 11.53, -7.69, -7.69], ["Ir", 13.43, -5.76, -7.68], ["Ir", 15.36, -3.85, -7.67], ["Ir", 9.59, -11.53, -5.75], ["Ir", 11.52, -9.59, -5.75], ["Ir", 13.44, -7.69, -5.77], ["Ir", 15.35, -5.77, -5.76], ["Ir", 17.26, -3.85, -5.77], ["Ir", 9.6, -13.45, -3.85], ["Ir", 11.51, -11.53, -3.83], ["Ir", 13.44, -9.59, -3.83], ["Ir", 15.36, -7.68, -3.84], ["Ir", 17.26, -5.78, -3.84], ["Ir", 9.6, -15.37, -1.93], ["Ir", 11.52, -13.46, -1.93], ["Ir", 13.46, -11.53, -1.94], ["Ir", 15.35, -9.61, -1.93], ["Ir", 17.29, -7.69, -1.93], ["Ir", 15.36, -11.52, 0.0], ["Ir", 17.29, -9.61, 0.01], ["Ir", 19.19, -7.68, 0.0], ["Ir", 5.76, -7.69, -9.6], ["Ir", 7.67, -5.78, -9.61], ["Ir", 9.62, -3.88, -9.62], ["Ir", 5.76, -9.61, -7.68], ["Ir", 7.67, -7.68, -7.69], ["Ir", 9.61, -5.76, -7.69], ["Ir", 11.53, -3.86, -7.68], ["Ir", 13.43, -1.93, -7.68], ["Ir", 15.36, -0.01, -7.67], ["Ir", 5.76, -11.54, -5.78], ["Ir", 7.68, -9.62, -5.77], ["Ir", 11.53, -5.76, -5.75], ["Ir", 13.43, -3.85, -5.76], ["Ir", 15.35, -1.95, -5.77], ["Ir", 7.7, -11.54, -3.84], ["Ir", 9.59, -9.62, -3.83], ["Ir", 11.53, -7.69, -3.82], ["Ir", 13.44, -5.77, -3.84], ["Ir", 15.36, -3.84, -3.83], ["Ir", 7.68, -13.45, -1.92], ["Ir", 9.58, -11.53, -1.95], ["Ir", 11.52, -9.59, -1.94], ["Ir", 13.42, -7.69, -1.94], ["Ir", 15.36, -5.75, -1.93], ["Ir", 17.26, -3.85, -1.91], ["Ir", 7.69, -15.36, -0.01], ["Ir", 9.58, -13.45, -0.02], ["Ir", 13.44, -9.59, -0.01], ["Ir", 17.28, -5.76, 0.0], ["Ir", 15.37, -9.6, 1.94], ["Ir", 17.28, -7.69, 1.93], ["Ir", 3.84, -7.68, -7.68], ["Ir", 5.74, -5.79, -7.67], ["Ir", 5.76, -7.68, -5.78], ["Ir", 7.66, -5.77, -5.74], ["Ir", 9.61, -3.87, -5.73], ["Ir", 11.53, -1.92, -5.74], ["Ir", 13.43, -0.01, -5.76], ["Ir", 7.68, -7.67, -3.83], ["Ir", 9.6, -5.75, -3.82], ["Ir", 11.52, -3.84, -3.84], ["Ir", 13.42, -1.94, -3.84], ["Ir", 5.76, -11.53, -1.91], ["Ir", 7.69, -9.6, -1.91], ["Ir", 9.6, -7.68, -1.92], ["Ir", 11.52, -5.77, -1.92], ["Ir", 13.43, -3.85, -1.92], ["Ir", 15.35, -1.95, -1.92], ["Ir", 7.69, -11.52, 0.0], ["Ir", 9.58, -9.59, 0.0], ["Ir", 11.52, -7.69, 0.0], ["Ir", 13.43, -5.75, 0.0], ["Ir", 15.36, -3.84, 0.0], ["Ir", 7.69, -13.44, 1.91], ["Ir", 9.58, -11.51, 1.93], ["Ir", 11.5, -9.58, 1.93], ["Ir", 13.43, -7.69, 1.93], ["Ir", 15.36, -5.75, 1.93], ["Ir", 17.28, -3.84, 1.92], ["Ir", 13.44, -9.58, 3.86], ["Ir", 15.36, -7.68, 3.83], ["Ir", 17.28, -5.76, 3.84], ["Ir", 3.85, -5.77, -5.77], ["Ir", 5.75, -3.85, -5.75], ["Ir", 7.67, -1.91, -5.73], ["Ir", 3.84, -7.69, -3.84], ["Ir", 5.75, -5.77, -3.83], ["Ir", 7.68, -3.86, -3.85], ["Ir", 9.61, -1.92, -3.85], ["Ir", 11.52, 0.0, -3.83], ["Ir", 13.42, 1.93, -3.84], ["Ir", 5.77, -7.67, -1.91], ["Ir", 7.68, -5.75, -1.91], ["Ir", 9.61, -3.86, -1.92], ["Ir", 11.51, -1.92, -1.92], ["Ir", 13.41, -0.01, -1.92], ["Ir", 5.76, -9.61, 0.0], ["Ir", 7.68, -7.68, 0.0], ["Ir", 9.6, -5.76, 0.0], ["Ir", 11.52, -3.84, 0.01], ["Ir", 13.42, -1.94, 0.0], ["Ir", 5.76, -11.52, 1.92], ["Ir", 7.68, -9.6, 1.92], ["Ir", 9.6, -7.68, 1.92], ["Ir", 11.52, -5.76, 1.92], ["Ir", 13.44, -3.84, 1.92], ["Ir", 15.36, -1.93, 1.94], ["Ir", 7.69, -11.52, 3.83], ["Ir", 9.59, -9.6, 3.84], ["Ir", 11.52, -7.68, 3.83], ["Ir", 13.44, -5.76, 3.84], ["Ir", 15.36, -3.84, 3.84], ["Ir", 13.44, -7.67, 5.76], ["Ir", 15.36, -5.76, 5.75], ["Ir", 17.28, -3.84, 5.77], ["Ir", 5.76, -13.42, 3.82], ["Ir", 3.85, -3.83, -3.85], ["Ir", 5.74, -1.93, -3.85], ["Ir", 7.67, 0.0, -3.85], ["Ir", 3.87, -5.76, -1.92], ["Ir", 5.75, -3.85, -1.92], ["Ir", 9.61, 0.01, -1.91], ["Ir", 11.51, 1.91, -1.91], ["Ir", 13.43, 3.83, -1.92], ["Ir", 3.86, -7.7, 0.0], ["Ir", 5.75, -5.77, 0.0], ["Ir", 7.68, -3.85, 0.02], ["Ir", 9.61, -1.93, 0.01], ["Ir", 11.52, -0.01, 0.0], ["Ir", 13.42, 1.93, 0.01], ["Ir", 5.76, -7.69, 1.92], ["Ir", 7.68, -5.77, 1.9], ["Ir", 9.61, -3.84, 1.91], ["Ir", 11.52, -1.92, 1.92], ["Ir", 13.42, 0.0, 1.93], ["Ir", 5.76, -9.6, 3.84], ["Ir", 7.68, -7.68, 3.83], ["Ir", 9.61, -5.79, 3.82], ["Ir", 11.53, -3.84, 3.83], ["Ir", 13.43, -1.93, 3.84], ["Ir", 15.35, 0.0, 3.84], ["Ir", 5.77, -11.52, 5.75], ["Ir", 7.68, -9.6, 5.76], ["Ir", 9.6, -7.67, 5.75], ["Ir", 11.53, -5.77, 5.76], ["Ir", 13.43, -3.84, 5.76], ["Ir", 15.36, -1.93, 5.76], ["Ir", 11.52, -7.69, 7.67], ["Ir", 13.44, -5.78, 7.66], ["Ir", 15.37, -3.84, 7.67], ["Ir", 1.93, -3.81, -1.92], ["Ir", 3.85, -1.91, -1.92], ["Ir", 5.74, 0.01, -1.92], ["Ir", 3.85, -3.83, 0.0], ["Ir", 5.74, -1.92, 0.01], ["Ir", 7.67, 0.0, 0.02], ["Ir", 9.6, 1.92, 0.01], ["Ir", 11.53, 3.82, 0.0], ["Ir", 3.85, -5.76, 1.93], ["Ir", 5.75, -3.84, 1.91], ["Ir", 7.68, -1.91, 1.9], ["Ir", 9.6, 0.0, 1.92], ["Ir", 11.52, 1.92, 1.93], ["Ir", 3.85, -7.68, 3.84], ["Ir", 5.75, -5.77, 3.83], ["Ir", 9.61, -1.89, 3.82], ["Ir", 11.52, 0.0, 3.84], ["Ir", 5.76, -7.68, 5.75], ["Ir", 7.66, -5.79, 5.77], ["Ir", 11.53, -1.91, 5.76], ["Ir", 5.76, -9.6, 7.67], ["Ir", 7.68, -7.68, 7.67], ["Ir", 9.6, -5.77, 7.69], ["Ir", 1.92, -1.93, -0.01], ["Ir", 3.84, 0.01, 0.0], ["Ir", 5.76, 1.92, 0.0], ["Ir", 1.92, -3.83, 1.93], ["Ir", 3.84, -1.92, 1.91], ["Ir", 5.76, 0.0, 1.92], ["Ir", 3.85, -3.84, 3.84], ["Ir", 3.84, -5.76, 5.76], ["Ir", 3.84, -7.68, 7.67], ["Ir", 13.43, 5.75, 0.01], ["Pt", 17.28, -11.53, -1.92], ["Pt", 9.6, -7.68, -5.75], ["Pt", 11.51, -11.51, -0.02], ["Pt", 15.35, -7.68, 0.0], ["Pt", 13.45, -11.52, 1.93], ["Pt", 7.66, -3.86, -7.67], ["Pt", 5.76, -9.61, -3.84], ["Pt", 15.35, -0.01, -3.83], ["Pt", 15.35, 0.0, 0.0], ["Pt", 7.68, -1.92, -1.92], ["Pt", 7.68, -3.84, 3.83], ["Pt", 9.61, -3.84, 5.77]]}, "run_times": ["relaxations with the learned potential PET-MAD, and not DFT, 4 runs (208 atoms): 28 to 34 s each on 4 vCPUs (AMD EPYC, Intel Xeon).", "PBEsol relaxation, in VASP, 4 runs (208 atoms): 1,807 to 3,240 s each on 32 vCPUs (AMD EPYC, Intel Xeon).", "r²SCAN single point with optical matrix elements, in VASP, 6 runs (208 atoms): 3,081 to 7,490 s each on 32 vCPUs (AMD EPYC, Intel Xeon).", "PBEsol single point with optical matrix elements, in VASP, 6 runs (208 atoms): 2,370 to 4,000 s each on 32 vCPUs (AMD EPYC, Intel Xeon).", "LDA single point with optical matrix elements, in VASP, 6 runs (208 atoms): 1,721 to 5,140 s each on 32 vCPUs (AMD EPYC, Intel Xeon)."]}